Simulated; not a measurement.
{"formula": "ScIn", "space_group": "Cmcm", "property": "magnetic ground state among collinear orders", "method": {"name": "r²SCAN", "program": "dft", "known_error": "On metals with no moment on V to Ni or in an f shell in our tests, it told rightly whether a magnet has a net moment or is an antiferromagnet in 4 of 7, gave moments to 7 of 18 that have no magnetic order, and made weak magnets' moments several times too large. Its competing phases and elements may have used any of our builds. Put on one zero, their energies agreed within 0.13 meV per atom in nine of ten, but about one magnetic run in fifty ended in another state."}, "notes": ["The moments are spins alone, and a site's is that within a sphere whose radius is about 0.4 of its atom's shortest bond.", "The polarisation is averaged over about 0.1 eV."], "caution": "Some of these results are doubtful; see the notes after them.", "structure": {"cell": {"a": 8.824, "b": 7.321, "c": 5.745}, "sites": [["Sc", "8g", 0.1951, 0.3341, 0.25], ["In", "4a", 0, 0, 0], ["In", "4c", 0, 0.6497, 0.25]], "relaxed_in": "r²SCAN", "starting_structure": "a guess, made by putting other elements into a known structure and scaling its cell"}, "values": {"magnetic_order": "ferromagnetic", "kind_of_order_is_decided_in_this_method": true, "net_moment_μB_per_formula_unit": 0.39, "magnetisation_T": 0.097, "site_moments_μB": {"Sc": 0.23}, "spin_polarisation_at_fermi_level_percent": 25, "list_of_orders": [{"order": "parallel spins", "energy_meV_per_magnetic_atom": 0}, {"order": "spins opposed in none of the Sc–Sc pairs at 3.27 Å, all at 3.76 Å and 2/3 at 5.74 Å", "energy_meV_per_magnetic_atom": 8.0}, {"order": "spins opposed in half of the Sc–Sc pairs at 3.27 Å, half at 3.76 Å and all at 5.74 Å", "energy_meV_per_magnetic_atom": 8.6}, {"order": "spins opposed in half of the Sc–Sc pairs at 3.27 Å, half at 3.76 Å and 1/3 at 5.74 Å", "energy_meV_per_magnetic_atom": 10.0}]}, "ground_state": {"method": "r²SCAN", "program": "dft", "energy_above_hull_meV_per_atom": 119}, "notes_on_the_results": {"notes": ["By their coarse meshes of k-points, the list's energies can be several meV off.", "The crystal lies 119 meV per atom above another structure of this formula, one from the Materials Project in space group P4/mmm.", "DFT often gives a metal weak moments that the real one lacks, so this one's may not be real.", "This is the lowest state found from 14 collinear starts. The list's distances and energies, per Sc, are from rougher runs with fewer k-points, on the structure relaxed from parallel spins. With the two compared states relaxed and with the full k-points, the best other state lies 9.1 meV per Sc higher. The list leaves out further states, from +13.3 up."]}}